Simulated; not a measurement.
{"formula": "CaZr(SO4)3", "space_group": "R3c", "property": "point defect", "of": {"defect": "O vacancy", "site": ["O", "18b", 0.0958, 0.4373, 0.6237]}, "method": {"name": "DD-RSH-CAM supercell at one k-point, with the atoms held where r²SCAN left them after a search in PBEsol, and corrected for its size", "program": "VASP 6.6.1, with our DFT code for the band gap and the permittivities, and pydefect 0.10.1 for the correction", "known_error": "Seven anion vacancies' levels were 0.2 eV from measured ones on average."}, "notes": ["VASP then ran DD-RSH-CAM on three of the defect's structures and on the perfect cell, with the atoms held. Those are the states that were stable in r²SCAN or might become so, and the hybrid hasn't tested any other charge. The valence-band top is the perfect cell's highest level, moved by r²SCAN's step from its k-point to the true top, and the gap of 9.1 eV is DD-RSH-CAM's by our DFT code. DD-RSH-CAM's share of exact exchange falls from 100% at short range to 40% at long range, which is the inverse of the crystal's electronic permittivity, and is half way between at 0.4 Å. Where a band edge is made of d levels whose shell isn't full, DD-RSH-CAM's gap can be far too wide: by 1 to 3 eV in the monoxides from MnO to NiO (Liu et al., 2020, J. Phys.: Condens. Matter 32, 015502). In our tests it is 0.7 eV too wide in TiO₂, whose shell is empty, and in LiCoO₂, whose cobalt has no moment, it is 6.5 eV where HSE06 gives 4.2.", "Only the nearest neighbours are listed, so longer bonds may be left out.", "The remaining notes are on the crystal's structure and ground state.", "The gap in r²SCAN is typically 20 to 30% too narrow, by our tests."], "caution": "Some of these results are doubtful; see the notes after them.", "values": {"stable_charges": null, "transition_levels": null}, "structure": {"cell": {"a": 8.993, "c": 23.618}, "sites": [["Ca", "6a", 0, 0, -0.0044], ["Zr", "6a", 0, 0, 0.2075], ["S", "18b", 0.0682, 0.3731, 0.2728], ["O", "18b", 0.0283, 0.2073, 0.5582], ["O", "18b", 0.0747, 0.2132, 0.2585], ["O", "18b", 0.0958, 0.4373, 0.6237], ["O", "18b", 0.1906, 0.4527, 0.3218]], "relaxed_in": "r²SCAN", "starting_structure": "a calculated one from the Materials Project"}, "ground_state": {"method": "r²SCAN", "program": "our DFT code", "energy_above_hull_meV_per_atom": 2, "magnetic_order": "none"}, "notes_on_the_results": {"notes": ["Charges from +2 to 0 were calculated, in a supercell of 102 atoms whose images lie 9.4 Å apart. There, at one mean-value k-point, away from Γ, VASP relaxed eight defect structures with PBEsol, and then, with r²SCAN, the best at each charge that the defect held. A relaxation stops, often at its first step in the second functional, once it is predicted to gain under 4 meV more in the first or 8 meV in the second, and that gain is counted. One that runs out of steps may have up to 50 meV left. The size correction (after Kumagai and Oba) uses a static permittivity of 7.2 to 7.4 by axis. Of two sites it is on the one that is lowest at a charge of +2, by 1.21 eV in PBEsol. Its other charges were started only there, and on another site its levels may differ. Of the four sites that O has, only three were calculated.", "The defect's levels aren't settled, since at a charge of +1 a run didn't finish or didn't settle. The study goes on without counting those runs of the defect, so none of the numbers below is settled.", "As the Fermi level rises through the gap, the defect's charge goes from +2 to 0. (+2/0) lies 3.91 eV above the valence-band top and 5.18 eV below the conduction-band bottom. It takes more than one electron at once (negative U), and there the charge +1 lies 0.14 eV higher.", "Counting from the valence-band top, the study from r²SCAN's energies, in HSE06's gap of 5.9 eV, has (+2/0) at 1.85 eV. That puts (+2/0) 4.05 eV below HSE06's conduction-band bottom.", "At a charge of +2, one S atom nearby moves 1.2 Å away from the site, and then has 4 O at 1.42 to 1.68 Å. At a charge of 0, its nearest S (at first 1.45 Å away) moves about 0.2 Å inwards.", "At a charge of 0, DD-RSH-CAM leaves a force of 2.3 eV/Å, net of any in the perfect cell, on an atom, so that state might gain up to some tenths of an eV by relaxing.", "At a charge of +1 at least one starting structure didn't settle, or rearranged the whole cell, and is left out. It didn't settle on every site, so a lower one may have been missed. No run was made at a negative charge, since the search stops where PBEsol shows no level of the defect's own for more electrons, so such a state isn't ruled out."]}, "run_times": {"this_property": ["Our DFT code, r²SCAN DFPT permittivity and Born charges with their ground state (34 atoms, 16 k-points, further k-points of its own for the field's response): 23 s on 16 vCPUs (AMD EPYC).", "Our DFT code, RPA@r²SCAN dielectric matrix at one q-point with its ground state (34 atoms, 1 k-point, 2,300 empty bands, 100 eV screening cutoff): 82 s on 16 vCPUs (Intel Xeon).", "Our DFT code, DD-RSH-CAM single point (34 atoms, 16 k-points): 2.9 min on 16 vCPUs (Intel Xeon).", "Our DFT code, r²SCAN single point (34 atoms, 16 k-points): 9 s on 4 vCPUs (AMD EPYC).", "Our DFT code, HSE06 single point (34 atoms, 16 k-points): 2.1 min on 16 vCPUs (Intel Xeon).", "Our DFT code, r²SCAN single point with band energies (34 atoms, 50 k-points, bands at 4 k-points): 22 s on 16 vCPUs (Intel Xeon).", "Our DFT code, r²SCAN DFPT Γ-point phonons, permittivity and Born charges with their ground state (34 atoms, 16 k-points, further k-points of its own for the field's response): 83 s on 16 vCPUs (AMD EPYC).", "pydefect, finite-size charge corrections, 8 runs: 2 to 3 s each on 4 vCPUs (AMD EPYC), summing to 17 s.", "Its runs, timed or not, include those on the perfect crystal, and the semilocal search for the defect's structures."]}}